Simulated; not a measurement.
{"formula": "C16H12I2", "space_group": "R-3m", "property": "orbital make-up of the electronic states", "method": {"name": "r²SCAN+rVV10, with Löwdin's projections of the states", "program": "our DFT code", "known_error": "In our tests on 61 crystals, our DFT code and VASP agreed within 0.05 eV on a centre and 1 point on a share nine times in ten, but another choice of orbitals often changes a share by 10 to 60% of itself, and typically moves a centre by 0.1 eV, or by 0.3 for an early metal's d and 0.7 for a metal's p."}, "notes": ["Our DFT code projects the states on free atoms' orbitals, made orthogonal by Löwdin's method, and our own script averages over energy, so counts and shares are approximate.", "A shell's centre is the mean energy of the middle 80% of its filled states, over all its element's atoms, and its marks are the means around their 10% and 90% points. Its count includes its share of the bonds, so a formally empty shell has one too.", "Energies are from the valence-band top, and states are counted down to −12 eV, or −17 for C 2p and I 5p. A shell may have gaps between its marks, so its centre is a mean and needn't be a level. Weight in a distant band can pull a mark far out, and the centre too.", "The shares of the highest filled and the lowest empty state are means over any states that are degenerate with them. Those within 0.3 eV can differ, since a flatter band nearby can outweigh that state.", "The rest of the states lies in shells that aren't named, such as most elements' outer s, or in no orbital, as between the atoms.", "These states are calculated without spin–orbit coupling, which would split I 5p.", "The remaining notes are on the crystal's structure and ground state.", "In a crystal of molecules, the gap in r²SCAN+rVV10 was typically 35 to 45% narrower than by G₀W₀ in our tests."], "values": {"filled_shells": {"C 2p": {"electrons_per_atom": 3.0, "centre_eV": null, "lower_mark_eV": null, "upper_mark_eV": -0.6}, "H 1s": {"electrons_per_atom": 0.7, "centre_eV": -6.02, "lower_mark_eV": -9.0, "upper_mark_eV": -1.0}, "I 5p": {"electrons_per_atom": 5.1, "centre_eV": -1.15, "lower_mark_eV": -4.2, "upper_mark_eV": -0.2}}, "shares_within_0.3_eV_of_the_valence_band_top_percent": {"C 2p": 55, "I 5p": 40, "H 1s": 3, "the rest": 2}, "shares_within_0.3_eV_of_the_conduction_band_bottom_percent": {"C 2p": 35, "I 5p": 27, "H 1s": 8, "the rest": 29}, "shares_of_the_highest_filled_state_percent": {"C 2p": 77, "I 5p": 17, "H 1s": 4, "the rest": 2}, "shares_of_the_lowest_empty_state_percent": {"C 2p": 34, "I 5p": 26, "H 1s": 11, "the rest": 29}}, "structure": {"cell": {"a": 8.641, "c": 15.485}, "sites": [["C", "6c", 0, 0, 0.0469], ["C", "6c", 0, 0, 0.2193], ["C", "18h", 0.0862, 0.9138, 0.1625], ["C", "18h", 0.0857, 0.9143, 0.8951], ["H", "18h", 0.1537, 0.8463, 0.9199], ["H", "18h", 0.1545, 0.8455, 0.1867], ["I", "6c", 0, 0, 0.3593]], "relaxed_in": "r²SCAN+rVV10", "starting_structure": "a measured one from the Crystallography Open Database"}, "ground_state": {"method": "r²SCAN+rVV10", "program": "our DFT code", "energy_above_hull_meV_per_atom": 524, "magnetic_order": "none"}, "notes_on_the_results": {"notes": ["Part of C 2p lies far down, among the s bands, which pull its lower mark down to −11.0 eV, and can pull its centre too, which comes out at −4.36 eV, so neither is given as a value.", "The remaining notes are on the crystal's structure and ground state.", "Its volume ends 7% smaller than in the measured structure from which it began. The calculation leaves out thermal and zero-point expansion."]}, "run_times": {"this_property": ["Our DFT code, r²SCAN+rVV10 single point with density of states (30 atoms, 4×4×4 k-mesh, 9×9×9 k-mesh for the density of states): 22 s on 16 vCPUs (AMD EPYC)."]}}